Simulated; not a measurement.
{"formula": "Y2TiRuSi2", "space_group": "P-4m2", "property": "magnetic moments under pressure", "method": {"name": "r²SCAN, from cells of slightly less and more volume with the shape and atoms relaxed, at 0 K", "program": "dft", "known_error": "In our tests of r²SCAN on three strongly magnetic metals, the net moment's fall with pressure was within 12% of the measured one in two of them, but three times too small in YFe₂, and in 29 crystals whose d ln m/d ln V was 1 or more, another meta-GGA found no magnetic order in half, and typically differed by a factor of two in the rest."}, "caution": "Some of these results are doubtful; see the notes after them.", "structure": {"cell": {"a": 3.944, "c": 7.465}, "sites": [["Y", "2g", 0, 0.5, 0.3462], ["Ti", "1a", 0, 0, 0], ["Ru", "1b", 0.5, 0.5, 0], ["Si", "2g", 0, 0.5, 0.7782]], "relaxed_in": "r²SCAN", "starting_structure": "a calculated one from the Open Quantum Materials Database"}, "values": {"log_moment_slope_with_log_volume": null, "hydrostatic_bulk_modulus_GPa": 105}, "ground_state": {"method": "r²SCAN", "program": "dft", "energy_above_hull_meV_per_atom": 64, "magnetic_order": "ferrimagnetic", "kind_of_order_is_decided_in_this_method": false}, "notes_on_the_results": {"notes": ["With 2% less and more volume (steps of 0.02 in ln V), and the shape and atoms relaxed, in the same magnetic order, the pressure changes by +2.20 and −1.98 GPa, which is a bulk modulus of 105 GPa. Each 1% of volume changes a by 0.33% and c by 0.34%.", "The integral of the spin density's size, which is 0.22 μB per atom, changes by −1.34% when squeezed and by +0.66% when stretched. Those make no single slope, as where the spin state changes. The squeezed side alone gives a d ln m/d ln V of 0.67 and the stretched side 0.33, and neither counts as a result.", "The remaining notes are on the crystal's structure and ground state.", "The magnetic order is undecided, since the lowest states are too close to rank with confidence. DFT often gives a metal weak moments that the real one lacks, so this one's may not be real."]}, "run_times": {"this_property": ["r²SCAN relaxation in a fixed cell, 5 runs (6 atoms, 810 k-points, spin-polarised): from 11 s (1 step) to 26 s (4 steps) on 16 vCPUs (AMD EPYC), summing to 97 s."]}}